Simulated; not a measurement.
{"formula": "SrPtSb", "space_group": "P-6m2", "property": "core-level binding energy in X-ray photoemission", "of": {"line": "Sb 3d5/2"}, "method": {"name": "HSE06 without the valence electrons' spin–orbit coupling, with a core electron lifted to the Fermi level on one atom in a supercell of 54 atoms, and the valence electrons relaxed (ΔSCF)", "program": "dft", "known_error": "In our tests without moments, this calculation in HSE06 put 15 measured lines of elements past Ti too low by 0.4 to 2.8 eV, so only differences between one element's crystals should be set against measurements."}, "notes": ["The energies are the calculation's own, with no measured line to set their scale. In the supercell, the DFT code's search for a lower state of the electrons was off. Satellites, vibrations and surfaces are left out.", "The remaining notes are on the crystal's structure and ground state.", "A real form can lie above another if it is made at high pressure or temperature. DFT can also misrank two forms, as r²SCAN puts rutile above anatase, and hcp Co above bcc."], "values": {"binding_energy_from_the_fermi_level_eV": 524.53, "counted_from": "the Fermi level"}, "structure": {"cell": {"a": 4.514, "c": 4.512}, "sites": [["Sr", "1a", 0, 0, 0], ["Pt", "1d", "1/3", "2/3", 0.5], ["Sb", "1f", "2/3", "1/3", 0.5]], "relaxed_in": "r²SCAN+rVV10", "starting_structure": "a calculated one from the Materials Project"}, "ground_state": {"method": "r²SCAN+rVV10", "program": "dft", "energy_above_hull_meV_per_atom": 6, "magnetic_order": "none"}, "notes_on_the_results": {"notes": ["The same calculation in plain r²SCAN gives 527.19 eV. Part of that difference is the core's own, and alike in all of the element's crystals.", "The remaining notes are on the crystal's structure and ground state.", "The crystal lies 6 meV per atom above another structure of this formula, one from Alexandria in space group I4_1md."]}, "run_times": {"this_property": ["HSE06 single point (3 atoms, 486 k-points): 42 s on 16 vCPUs (Intel Xeon).", "HSE06 ΔSCF core-level binding energy from a ground state and a spin-polarised core-hole run (54 atoms, 3×3×3 k-mesh): 3.6 h on 32 vCPUs (AMD EPYC).", "r²SCAN+rVV10 single point (3 atoms, 486 k-points): 26 s on 4 vCPUs (Intel Xeon).", "r²SCAN single point (3 atoms, 486 k-points): 30 s on 4 vCPUs (Intel Xeon).", "r²SCAN ΔSCF core-level binding energy from a ground state and a spin-polarised core-hole run (54 atoms, 3×3×3 k-mesh): 9.8 min on 16 vCPUs (AMD EPYC).", "Together these used 119 vCPU-hours."]}}